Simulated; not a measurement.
{"formula": "Y5Al3C4", "space_group": "P4/mbm", "property": "orbital make-up of the electronic states", "method": {"name": "r²SCAN, with Löwdin's projections of the states", "program": "our DFT code", "known_error": "In our tests on 61 crystals, our DFT code and VASP agreed within 0.05 eV on a centre and 1 point on a share nine times in ten, but another choice of orbitals often changes a share by 10 to 60% of itself, and typically moves a centre by 0.1 eV, or by 0.3 for an early metal's d and 0.7 for a metal's p."}, "notes": ["Our DFT code projects the states on free atoms' orbitals, made orthogonal by Löwdin's method, and our own script averages over energy, so counts and shares are approximate.", "A shell's centre is the mean energy of the middle 80% of its filled states, over all its element's atoms, and its marks are the means around their 10% and 90% points. Its count includes its share of the bonds, so a formally empty shell has one too.", "Energies are from the Fermi level, and states are counted down to −17 eV. A shell may have gaps between its marks, so its centre is a mean and needn't be a level. Weight in a distant band can pull a mark far out, and the centre too.", "Densities of states are of both spins, and are converged to about 5%, except beside narrow peaks and in dips. Those at the Fermi level are averaged over about 0.1 eV, so beside a steep edge they take in its tail.", "The rest of the states lies in shells that aren't named, such as most elements' outer s, or in no orbital, as between the atoms. Most metals' empty p shells aren't projected on, so their neighbours' counts and shares take in part of that weight.", "The d shell of Y is wide enough to take in part of the neighbours' states, so its weight in the filled states and at the Fermi level can be too high."], "values": {"filled_shells": {"Y 4d": {"electrons_per_atom": 1.9, "centre_eV": null, "lower_mark_eV": null, "upper_mark_eV": -0.6}, "Al 3p": {"electrons_per_atom": 2.0, "centre_eV": null, "lower_mark_eV": null, "upper_mark_eV": -0.6}, "C 2p": {"electrons_per_atom": 3.5, "centre_eV": -2.57, "lower_mark_eV": -4.7, "upper_mark_eV": -1.3}}, "states_at_the_fermi_level_per_eV_per_atom": 0.35, "mean_states_per_eV_per_atom_in_ranges_from_the_fermi_level": {"−1.5 to 0 eV": 0.36, "−0.3 to 0 eV": 0.27, "0 to 0.3 eV": 0.33, "0 to 1.5 eV": 0.25}, "shares_at_the_fermi_level_percent": {"Y 4d": 64, "Al 3p": 17, "C 2p": 12, "the rest": 7}, "states_at_the_fermi_level_per_eV_per_atom_of_its_element": {"Y 4d": 0.55, "Al 3p": 0.24, "C 2p": 0.12}}, "structure": {"cell": {"a": 10.904, "c": 3.514}, "sites": [["Y", "2c", 0, 0.5, 0.5], ["Y", "8i", 0.0504, 0.2293, 0], ["Al", "2b", 0, 0, 0.5], ["Al", "4h", 0.2043, 0.7043, 0.5], ["C", "4g", 0.1329, 0.6329, 0], ["C", "4h", 0.3378, 0.8378, 0.5]], "relaxed_in": "r²SCAN", "starting_structure": "a calculated one from the Materials Project"}, "ground_state": {"method": "r²SCAN", "program": "our DFT code", "energy_above_hull_meV_per_atom": 10, "magnetic_order": "none"}, "notes_on_the_results": {"notes": ["Part of Y 4d lies far down, among the s bands, which pull its lower mark down to −8.1 eV, and can pull its centre too, which comes out at −2.70 eV, so neither is given as a value.", "Part of Al 3p lies far down, among the s bands, which pull its lower mark down to −9.9 eV, and can pull its centre too, which comes out at −3.13 eV, so neither is given as a value.", "Within 1.5 eV of the Fermi level the density of states, per eV and atom and averaged over about 0.1 eV, is highest (0.56) at −0.65 eV. It stays above half of that from −1.13 to −0.53 eV. Within 1.5 eV of the Fermi level it is lowest (0.14) at −0.35 eV."]}, "run_times": {"this_property": ["Our DFT code, r²SCAN single point with density of states (24 atoms, 160 k-points, 684-point k-mesh for the density of states): 38 s on 16 vCPUs (AMD EPYC)."]}}